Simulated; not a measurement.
{"formula": "Si3N4", "space_group": "P31c", "property": "Raman spectrum", "method": {"name": "harmonic modes at Γ, from force constants, Born charges and Raman tensors by perturbation theory in r²SCAN, with Placzek's formula for a powder's areas at 532 nm and 300 K, off resonance", "program": "The DFT code, with our own scripts for the modes, their symmetries and their areas", "known_error": "In our tests on 40 insulators, half of 110 measured Raman lines were met within 1.4%, and nine in ten within 7%; the line of largest area was the one that is measured strongest in 8 of 10 crystals (whose spectra we took from memory), and no efficiency was set against a measured one."}, "notes": ["Strongest means of largest area. Widths aren't calculated, and a narrow line may stand taller.", "Stability away from Γ wasn't calculated.", "The remaining notes are on the crystal's structure and ground state.", "The gap in r²SCAN is typically 20 to 30% too narrow, by our tests."], "structure": {"cell": {"a": 7.752, "c": 5.619}, "sites": [["Si", "6c", 0.082, 0.5125, 0], ["Si", "6c", 0.0863, 0.8328, 0.2922], ["N", "2a", 0, 0, 0.2928], ["N", "2b", "1/3", "2/3", 0.9445], ["N", "6c", 0.0034, 0.6852, 0.0386], ["N", "6c", 0.0455, 0.3902, 0.2727]], "relaxed_in": "r²SCAN", "starting_structure": "a calculated one from the Materials Project"}, "values": {"lines_allowed_by_symmetry": 40, "strongest_line_cm-1": 262, "strongest_line_percent_of_area": 26, "strongest_line_efficiency_1e-9_per_cm_per_sr": 16, "total_efficiency_1e-9_per_cm_per_sr": 60, "lines": [{"frequency_cm-1": 203, "symmetry": "E", "area_percent_of_strongest": 4, "kinetic_energy_and_motion": "Si 55%, N 45%"}, {"frequency_cm-1": 262, "symmetry": "A1", "area_percent_of_strongest": 100, "kinetic_energy_and_motion": "N 57%, Si 43%"}, {"frequency_cm-1": 371, "symmetry": "A1", "area_percent_of_strongest": 35, "kinetic_energy_and_motion": "N 94%"}, {"frequency_cm-1": 509, "symmetry": "A1", "area_percent_of_strongest": 13, "kinetic_energy_and_motion": "N 75%, Si 25%"}, {"frequency_cm-1": 671, "symmetry": "A1", "area_percent_of_strongest": 28, "kinetic_energy_and_motion": "Si 93%"}, {"frequency_cm-1": 848, "symmetry": "E", "area_percent_of_strongest": 3, "kinetic_energy_and_motion": "N 72%, Si 28%; stretches Si–N"}, {"frequency_cm-1": 872, "symmetry": "E", "area_percent_of_strongest": 21, "kinetic_energy_and_motion": "N 78%, Si 22%; stretches Si–N"}, {"frequency_cm-1": 917, "symmetry": "E", "area_percent_of_strongest": 16, "kinetic_energy_and_motion": "N 81%, Si 19%; stretches Si–N"}, {"frequency_cm-1": 954, "symmetry": "E", "area_percent_of_strongest": 16, "kinetic_energy_and_motion": "N 89%; stretches Si–N"}, {"frequency_cm-1": 1037, "symmetry": "E", "area_percent_of_strongest": 18, "kinetic_energy_and_motion": "N 82%, Si 18%; stretches Si–N"}], "other_lines_cm-1": [234, 235, 284, 303, 308, 351, 358, 375, 405, 410, 431, 463, 491, 565, 571, 602], "optical_modes_by_where_symmetry_allows_them": {"Raman and infrared": "13A1 + 27E", "neither Raman nor infrared": "14A2"}, "mean_electronic_permittivity": 4.02}, "measured": ["Measured on Si3N4 (phase not stated): electronic permittivity 4.", "Measured on Si3N4 (P63/m): electronic permittivity 4."], "ground_state": {"method": "r²SCAN", "program": "dft", "energy_above_hull_meV_per_atom": 0, "magnetic_order": "none"}, "notes_on_the_results": {"notes": ["Of the 40 lines, 10 are described in full, and 14 of the highest aren't listed at all. What is described has about 67% of the area, and takes in the 8 strongest.", "Polar modes are given at their transverse frequencies, with only the Raman area that is scattered near those. Their longitudinal and oblique waves scatter at other frequencies, up to 1126 cm⁻¹, and are left out of the lines, the total and the shares."]}, "run_times": {"this_property": ["r²SCAN DFPT Γ-point phonons, permittivity and Born charges with their ground state (28 atoms, 36 k-points, 4×4×4 k-mesh for the field's response in a reduced basis): 9.2 min on 16 vCPUs (Intel Xeon).", "r²SCAN DFPT Raman tensors and χ⁽²⁾ with their ground state (28 atoms, 12 k-points, 96-point k-mesh for the field's response in a reduced basis): 9.6 min on 16 vCPUs (AMD EPYC).", "Together these used 5.0 vCPU-hours."]}}